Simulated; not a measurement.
{"formula": "Na3Mn2InS6", "space_group": "P-1", "property": "magnetic ground state among collinear orders", "method": {"name": "r²SCAN", "program": "dft", "known_error": "On insulators without a U in our tests, it told rightly whether a magnet has a net moment or is an antiferromagnet in 124 of 135, missed measured ordered moments by 0.4 μB on average, and gave an order to 9 of 22 that really have none. Its competing phases and elements may have used any of our builds. Put on one zero, their energies agreed within 0.13 meV per atom in nine of ten, but about one magnetic run in fifty ended in another state."}, "notes": ["The moments are spins alone, and a site's is that within a sphere whose radius is about 0.4 of its atom's shortest bond.", "A label such as S2 counts that element's sites, in the structure's order."], "caution": "Some of these results are doubtful; see the notes after them.", "structure": {"cell": {"a": 6.311, "b": 6.321, "c": 6.836, "alpha": 81.3, "beta": 72.72, "gamma": 64.36}, "sites": [["Na", "1a", 0, 0, 0], ["Na", "2i", 0.3359, 0.3279, 0.0069], ["Mn", "2i", 0.1693, 0.6635, 0.4979], ["In", "1f", 0.5, 0, 0.5], ["S", "2i", 0.0717, 0.3611, 0.7016], ["S", "2i", 0.2483, 0.9688, 0.2827], ["S", "2i", 0.3962, 0.673, 0.7166]], "relaxed_in": "r²SCAN", "starting_structure": "a calculated one from the Alexandria database"}, "values": {"magnetic_order": "antiferromagnetic", "kind_of_order_is_decided_in_this_method": true, "net_moment_μB_per_formula_unit": 0.0, "site_moments_μB": {"Mn": [3.69, -3.69], "S2": [0.06, -0.06], "S3": [0.07, -0.07]}, "list_of_orders_from_another_structure_or_filling": [{"order": "parallel spins", "energy_meV_per_magnetic_atom": 0}, {"order": "spins opposed in all of the Mn–Mn pairs at 3.68 Å, none at 3.71 Å, none at 6.89 Å, all at 6.92 Å and none at 7.48 Å", "energy_meV_per_magnetic_atom": 6.3}, {"order": "spins opposed in none of the Mn–Mn pairs at 3.68 Å, none at 3.71 Å, all at 6.89 Å, all at 6.92 Å and none at 7.48 Å", "energy_meV_per_magnetic_atom": 10.7}, {"order": "spins opposed in all of the Mn–Mn pairs at 3.68 Å, none at 3.71 Å, all at 6.89 Å, none at 6.92 Å and none at 7.48 Å", "energy_meV_per_magnetic_atom": 11.0}, {"order": "the ground state's order (spins opposed in all of the Mn–Mn pairs at 3.68 Å, all at 3.71 Å, none at 6.89 Å, all at 6.92 Å and all at 7.48 Å)", "energy_meV_per_magnetic_atom": 39}]}, "ground_state": {"method": "r²SCAN", "program": "dft", "energy_above_hull_meV_per_atom": 27}, "notes_on_the_results": {"notes": ["By their coarse meshes of k-points, the list's energies can be several meV off.", "The runs in the list of orders had another structure, spin state or filling of the orbitals than the ground state, so their energies don't measure the coupling of its spins.", "The crystal's relaxation began in space group C2/m with 12 atoms in the primitive cell, and didn't keep that symmetry.", "Spins are opposed in all of the Mn–Mn pairs at 3.55 Å and in all at 3.78 Å. The spins form alternating (010) layers, 1.9 to 3.8 Å apart.", "This is the lowest state found from 13 collinear starts. The list's distances and energies, per Mn, are from rougher runs with fewer k-points, on the structure to which parallel spins first relaxed. With the two compared states relaxed and with the full k-points, this state lies 30 meV per Mn below parallel spins. The list leaves out further states, from +18.6 up.", "This order ends lower than in the list, after a relaxation that strains the crystal by up to 4.9% and shifts atoms by up to 0.18 Å.", "Parallel spins gain 68 meV per Mn by a distortion that changes the crystal's symmetry, to which an opposed order led, and the comparison allows for that.", "Without a U, the gap in r²SCAN of a compound with moments on an open d shell can be several times too narrow."]}}